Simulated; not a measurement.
{"material": "amorphous As₄₁Ge₂₈Se₃₁", "nominal_atomic_percent": {"As": 41.0, "Ge": 28.0, "Se": 31.0}, "how_its_cells_were_made": "A learned potential (a NEP) cooled 6 melts of about 100 atoms (starting temperature 1200 K) at 0.7 K/ps, under 0.3 GPa, and another, PET-MAD, annealed them. VASP, in r²SCAN+rVV10 without spin, then relaxed each glass's atoms and volume at 0 K. The melts were cooled under a load, which was chosen to bring six trial glasses near their measured densities. So fast a quench leaves more disorder than a real glass has, and the composition may really crystallise or unmix.", "cells": 6, "density": {"method": "The volume that VASP's r²SCAN+rVV10 gave after the learned potential's quench.", "known_error": "It was about 4% under the measured density in 32 chalcogenide glasses and films.", "g_per_cm3": 4.67}, "thermal_conductivity": {"method": "Calculated by the harmonic theory of Allen and Feldman, in r²SCAN+rVV10 without spin, by our plane-wave PAW DFT code. That relaxed each cell's atoms again at its volume, to 0.003 eV/Å, and found its force constants by perturbation theory, at 300 eV and Γ. They were interpolated to 4×4×4 wavevectors, with the long-ranged forces of the Born charges. Those forces are left out in cells 1, 4, 5 and 6, where the filled and empty levels at that k-point, which may be a defect's, lie within 0.5 eV, and the levels there are smeared by 0.05 eV. A mode's diffusivity sums its couplings to the others by the heat flux, and we gave that sum's delta function a Gaussian's standard deviation of 0.44 to 0.5 meV, which is four spacings of the lower half of the modes. The modes have Bose–Einstein statistics, and the structure is frozen at every temperature. Anharmonicity, the long free paths of sound waves, any electrons' heat and a film's interfaces are left out.", "known_error": "It usually reads low, and it failed its check on changes. For about 35 chalcogenide glasses and films at room temperature, it gave a median of about 0.75 of the measured value, and 0.6 to 1.15 for eight in ten. Most bulk selenides read about 0.7, as did Ge₂Sb₂Te₅, the best-measured film, while one laboratory's films and two Te-rich glasses mostly read high. It followed the changes among bulk Ge–Ga–Se glasses, but among like tellurides it did worse than assuming none. Other temperatures are unchecked, and many such glasses soften or crystallise below 600 K.", "numerical_tests": "In tests on about ten chalcogenide cells, another k-point moved the value at 300 K by up to 4%, and the recommended 500 eV by about 1% at most. Leaving out the Born charges' forces lowered it by 2 to 6%. VASP's force constants, with our own sum, gave 7% more in one cell. Twice the atoms moved GeSe₂'s by −1 ± 3%.", "at_300_k_w_per_m_k": 0.181, "its_standard_error_over_the_cells": 0.005, "by_cell_at_300_k_w_per_m_k": {"1": 0.197, "2": 0.169, "3": 0.17, "4": 0.175, "5": 0.18, "6": 0.193}, "thermal_diffusivity_at_300_k_mm2_per_s": 0.124, "by_temperature_w_per_m_k": {"100 K": 0.16, "150 K": 0.172, "200 K": 0.177, "250 K": 0.179, "300 K": 0.181, "400 K": 0.182, "500 K": 0.183, "600 K": 0.184}}, "minimum_thermal_conductivity": {"method": "Cahill and Pohl's formula, for comparison, with the speeds of sound from Voigt's averages of VASP's r²SCAN+rVV10 elastic constants. For those a learned potential proposed how the ions follow a strain.", "known_error": "It reads high. For about 35 chalcogenides, the value at 300 K was a median 1.3 times the measured one, and 1.1 to 2.1 for eight in ten. Such cells' Young's moduli average about 14% under the measured ones, so the speeds are probably a little low.", "longitudinal_and_transverse_speeds_km_per_s": [2.77, 1.54], "at_300_k_w_per_m_k": 0.36, "at_high_temperature_w_per_m_k": 0.36}, "thermodynamics": {"method": "Our harmonic sums over the same r²SCAN+rVV10 modes of our DFT code, at constant volume.", "known_error": "They weren't checked against measurements. They leave out anharmonicity, expansion, the glass transition and the configurational entropy.", "heat_capacity_j_per_g_k": {"100 K": 0.219, "150 K": 0.268, "200 K": 0.292, "250 K": 0.304, "300 K": 0.312, "400 K": 0.32, "500 K": 0.323, "600 K": 0.325}, "vibrational_entropy_at_300_k_j_per_k_and_mole_of_atoms": 38.1, "zero_point_energy_mev_per_atom": 28.7}, "vibrations": {"method": "Our sums over the same harmonic r²SCAN+rVV10 modes and Allen–Feldman diffusivities of our DFT code, with the cells pooled. A participation ratio is 1 where all atoms share a mode's energy equally.", "known_error": "They weren't checked against measurements. In four cells of various glasses, VASP's wavenumbers agreed within about 5 cm⁻¹ (root mean square). So small a cell describes the lowest band poorly, and overstates a localised mode's participation ratio.", "columns": ["per cent of the modes", "their mean diffusivity in mm²/s", "per cent of the conductivity at 300 K", "their mean participation ratio at Γ", "per cent of the infrared intensity at Γ, by the Born charges of cells 2 and 3"], "by_wavenumber_per_cm": {"0 to 20": [1.0, 0.8, 6.9, 0.4, 0.3], "20 to 40": [5.5, 0.387, 18.2, 0.48, 1.0], "40 to 60": [8.9, 0.27, 20.4, 0.47, 1.6], "60 to 80": [10.1, 0.211, 18.0, 0.47, 2.4], "80 to 100": [10.1, 0.159, 13.4, 0.48, 3.6], "100 to 120": [8.4, 0.122, 8.5, 0.45, 3.7], "120 to 140": [6.2, 0.077, 4.0, 0.36, 3.2], "140 to 160": [2.7, 0.032, 0.7, 0.17, 2.3], "160 to 180": [4.4, 0.032, 1.1, 0.18, 5.8], "180 to 200": [5.2, 0.028, 1.2, 0.17, 7.2], "200 to 220": [5.9, 0.023, 1.0, 0.14, 6.9], "220 to 240": [8.7, 0.027, 1.8, 0.19, 12.5], "240 to 260": [10.5, 0.033, 2.7, 0.23, 27.3], "260 to 280": [7.3, 0.028, 1.5, 0.17, 11.9], "280 to 300": [4.5, 0.016, 0.5, 0.1, 8.6], "300 to 320": [0.6, 0.003, 0.0, 0.04, 1.3], "320 to 340": [0.1, 0.0, 0.0, 0.03, 0.4]}}, "run_times": ["r²SCAN+rVV10 relaxation, perturbation theory and Allen–Feldman sums in our DFT code, 4 runs (97 to 103 atoms): 853 to 1,121 s each on 16 vCPUs (AMD EPYC).", "r²SCAN+rVV10 relaxation, perturbation theory with a field and Allen–Feldman sums in our DFT code, 2 runs (97 to 103 atoms): 860 to 1,086 s each on 16 vCPUs (AMD EPYC)."]}